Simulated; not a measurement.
{"material": "In(101) on Ca-ended CaSnO₃(010) (orthorhombic perovskite structure)", "family": "metal films on ceramics with which they would react", "design": {"metal": "In(101)", "substrate": "CaSnO3(010):Ca"}, "interface": "In(101) on Ca-ended CaSnO₃(010) (orthorhombic perovskite structure)", "metal_structure": "body-centred tetragonal", "model": "A clean film on a clean face, at 0 K. It is strained to a common cell with at least six of its atoms to a layer, and never to a smaller one or a multiple of that, even where the two lattices match, so it usually meets the face at many different sites. The work of adhesion is the work to part them, or twice the metal's surface energy if that is less. The contact angle follows from it by the Young–Dupré equation.", "method": "r²SCAN+rVV10 with PAW at 450 eV, in the DFT code. The learned potential PET-MAD searched for the face's reconstruction and the film's placing, and DFT relaxed the lowest that it found, with the ceramic's lower half held and the film's outer layers rigid. There is no dipole correction. Each material's crystal and surface energy, and an insulator's band edges, were calculated once beforehand, and aren't among this design's timed runs.", "check_against_measurements": {"summary": "This method failed its check. On 45 pairs that would react, changes in the work of adhesion were 1.3 J/m² from those of liquid drops, mostly read at second hand, where 0.45 was allowed and predicting none gives 0.94. Under half of the large changes had the right sign. The drops' works were divided by 0.78, for temperature. A real drop lies on the products of its reaction, while this film lies on the unreacted crystal. The angle was not scored, and the height and any barrier are unchecked.", "properties": {}}, "warnings": ["This face's ending names its highest atoms, or an ionic crystal's highest cation, which needn't make up its whole outer plane.", "A barrier below about 1 eV may be no barrier at all, since r²SCAN's Fermi level stops near its own conduction edge, which lies up to 0.8 eV below HSE06's."], "caution": "Some of these results are doubtful; see the notes after them.", "work_of_adhesion_J_per_m2": 0.77, "work_to_part_J_per_m2": 0.77, "work_to_part_before_sides_relax_J_per_m2": 1.01, "work_to_part_by_PET_MAD_J_per_m2": 0.63, "given_back_as_sides_relax_J_per_m2": {"film": 0.17, "ceramic": 0.07}, "contact_angle_degrees": 61, "metal_surface_energy_J_per_m2": 0.52, "ceramic_surface_energy_mean_of_both_faces_J_per_m2": 1.57, "first_layer_above_highest_ceramic_atom_angstrom": 2.64, "first_layer_to_nearest_ceramic_atom": {"In–Ca": {"least_angstrom": 3.24, "mean_angstrom": 3.38, "film_atoms": 10, "film_atoms_near_the_least": 10, "near_means_within_angstrom": 0.35}, "In–O": {"least_angstrom": 2.29, "mean_angstrom": 3.04, "film_atoms": 10, "film_atoms_near_the_least": 6, "near_means_within_angstrom": 0.35}, "In–Sn": {"least_angstrom": 4.19, "mean_angstrom": 4.83, "film_atoms": 10, "film_atoms_near_the_least": 6, "near_means_within_angstrom": 0.35}}, "in_the_top_angstrom_of_a_cell_of_the_bare_face": "2 O and 2 Ca", "area_angstrom2": 93.5, "film_principal_strains": [0.0162, -0.0312], "angle_as_laid_between_film_shortest_in_plane_bond_and_face_shortest_repeat_degrees": 59.8, "k_mesh": [5, 2, 1], "electron_barrier_with_HSE06_edges_eV": 0.31, "ceramic_HSE06_gap_on_its_mesh_eV": 4.28, "barrier_range_over_the_middle_atoms_eV": 0.45, "barrier_definition": "The bulk's HSE06 conduction edge, lined up on the electrostatic potential at the slab's middle atoms, less the slab's r²SCAN+rVV10 Fermi level. The range is the span of those atoms' line-ups. That span is between single sites of a thin, relaxed slab, and isn't the mean's error. In 173 test designs the innermost atoms alone moved the mean by at most about 0.25 eV.", "bulk_HSE06_and_r2SCAN_edges_seconds_on_16_CPUs": 194, "crystals": ["CaSnO₃ is indexed in Pnma, with a = 5.670 Å, b = 7.870 Å, c = 5.498 Å, as DFT relaxed it. It started from the Crystallography Open Database's entry 9015404, which PET-MAD relaxed first."], "structure_relaxed_by_PET_MAD": {"cell_angstrom": [[0.0, 5.67, 0.0], [-16.493, 0.0, 0.0], [0.0, 0.0, 36.286]], "elements": ["Ca", "Ca", "Ca", "Ca", "Ca", "Ca", "O", "O", "O", "O", "O", "O", "O", "O", "O", "O", "O", "O", "Sn", "Sn", "Sn", "Sn", "Sn", "Sn", "O", "O", "O", "O", "O", "O", "Ca", "Ca", "Ca", "Ca", "Ca", "Ca", "O", "O", "O", "O", "O", "O", "O", "O", "O", "O", "O", "O", "Sn", "Sn", "Sn", "Sn", "Sn", "Sn", "O", "O", "O", "O", "O", "O", "Ca", "Ca", "Ca", "Ca", "Ca", "Ca", "O", "O", "O", "O", "O", "O", "O", "O", "O", "O", "O", "O", "Sn", "Sn", "Sn", "Sn", "Sn", "Sn", "O", "O", "O", "O", "O", "O", "Ca", "Ca", "Ca", "Ca", "Ca", "Ca", "O", "O", "O", "O", "O", "O", "O", "O", "O", "O", "O", "O", "Sn", "Sn", "Sn", "Sn", "Sn", "Sn", "O", "O", "O", "O", "O", "O", "In", "In", "In", "In", "In", "In", "In", "In", "In", "In", "In", "In", "In", "In", "In", "In", "In", "In", "In", "In", "In", "In", "In", "In", "In", "In", "In", "In", "In", "In", "In", "In", "In", "In", "In", "In", "In", "In", "In", "In"], "positions_angstrom": [[-8.28, 5.351, 19.547], [-2.702, 5.365, 19.576], [-13.707, 5.345, 19.53], [-11.022, 2.507, 19.543], [-5.562, 2.534, 19.568], [0.026, 2.506, 19.55], [-7.778, 3.06, 19.757], [-2.188, 3.071, 19.767], [-13.227, 3.069, 19.739], [-6.067, 0.236, 19.762], [-0.495, 0.222, 19.75], [-11.503, 0.229, 19.736], [-9.346, 1.169, 18.199], [-3.862, 1.19, 18.282], [-14.841, 1.171, 18.217], [-9.908, 4.003, 18.208], [-4.389, 4.027, 18.284], [-15.395, 4.006, 18.209], [-8.259, 2.844, 17.736], [-2.759, 2.847, 17.764], [-13.746, 2.843, 17.733], [-11.0, 5.679, 17.73], [-5.493, 5.684, 17.763], [-16.489, 5.676, 17.738], [-7.204, 4.593, 17.379], [-1.721, 4.601, 17.378], [-12.715, 4.6, 17.35], [-6.532, 1.769, 17.384], [-1.046, 1.759, 17.381], [-12.031, 1.766, 17.355], [-8.184, 0.29, 15.709], [-2.686, 0.293, 15.705], [-13.689, 0.292, 15.691], [-5.567, 3.13, 15.706], [-0.067, 3.125, 15.71], [-11.055, 3.129, 15.695], [-8.795, 2.617, 15.775], [-3.31, 2.617, 15.8], [-14.305, 2.614, 15.775], [-10.439, 5.452, 15.773], [-4.942, 5.454, 15.799], [-15.946, 5.453, 15.778], [-6.595, 1.665, 14.239], [-1.104, 1.663, 14.243], [-12.096, 1.665, 14.232], [-7.145, 4.499, 14.241], [-1.652, 4.498, 14.24], [-12.645, 4.499, 14.232], [-11.002, -0.013, 13.763], [-5.505, -0.013, 13.771], [-16.503, -0.015, 13.764], [-8.239, 2.82, 13.763], [-2.745, 2.821, 13.771], [-13.739, 2.821, 13.763], [-9.926, 3.939, 13.403], [-4.432, 3.938, 13.412], [-15.427, 3.939, 13.404], [-9.312, 1.103, 13.403], [-3.814, 1.101, 13.413], [-14.814, 1.103, 13.403], [-8.324, 5.364, 11.799], [-2.827, 5.364, 11.799], [-13.822, 5.364, 11.799], [-10.917, 2.528, 11.799], [-5.42, 2.528, 11.799], [-16.415, 2.528, 11.799], [-7.674, 3.053, 11.799], [-2.176, 3.053, 11.799], [-13.171, 3.053, 11.799], [-6.07, 0.218, 11.799], [-0.573, 0.218, 11.799], [-11.568, 0.218, 11.799], [-9.342, 1.143, 10.271], [-3.844, 1.143, 10.271], [-14.84, 1.143, 10.271], [-9.901, 3.978, 10.271], [-4.403, 3.978, 10.271], [-15.398, 3.978, 10.271], [-8.247, 2.826, 9.84], [-2.749, 2.826, 9.84], [-13.744, 2.826, 9.84], [-10.996, 5.661, 9.84], [-5.498, 5.661, 9.84], [-0.001, 5.661, 9.84], [-7.147, 4.507, 9.361], [-1.65, 4.507, 9.361], [-12.645, 4.507, 9.361], [-6.598, 1.672, 9.36], [-1.101, 1.672, 9.36], [-12.096, 1.672, 9.36], [-8.132, 0.289, 7.794], [-2.634, 0.289, 7.794], [-13.629, 0.289, 7.794], [-5.614, 3.124, 7.794], [-0.117, 3.124, 7.794], [-11.112, 3.124, 7.794], [-8.832, 2.62, 7.878], [-3.335, 2.62, 7.878], [-14.33, 2.62, 7.878], [-10.412, 5.455, 7.878], [-4.914, 5.455, 7.878], [-15.909, 5.455, 7.878], [-6.672, 1.606, 6.255], [-1.174, 1.606, 6.255], [-12.169, 1.606, 6.255], [-7.075, 4.441, 6.255], [-1.578, 4.441, 6.255], [-12.573, 4.441, 6.255], [-10.898, 0.029, 5.933], [-5.401, 0.029, 5.933], [-16.396, 0.029, 5.933], [-8.346, 2.864, 5.933], [-2.848, 2.864, 5.933], [-13.843, 2.864, 5.933], [-9.98, 3.944, 5.5], [-4.482, 3.944, 5.5], [-15.477, 3.944, 5.5], [-9.265, 1.109, 5.5], [-3.767, 1.109, 5.5], [-14.762, 1.109, 5.5], [-5.942, 5.62, 21.969], [-8.13, 8.443, 21.976], [-8.901, 5.603, 22.905], [-11.703, 5.738, 22.058], [-13.113, 2.863, 22.038], [-15.89, 8.317, 22.923], [-16.549, 5.511, 21.937], [-18.787, 8.436, 21.968], [-19.542, 5.59, 22.986], [-5.132, 8.452, 22.941], [-6.352, 9.488, 25.462], [-7.877, 6.676, 25.446], [-9.588, 9.428, 25.375], [-11.202, 6.755, 25.225], [-12.787, 9.658, 25.141], [-14.382, 6.805, 25.319], [-16.132, 9.817, 25.445], [-17.677, 6.813, 25.271], [-19.441, 9.368, 25.458], [-4.648, 6.544, 25.453], [-4.796, 10.192, 28.087], [-6.445, 7.356, 28.087], [-8.094, 10.192, 28.087], [-9.744, 7.356, 28.087], [-11.393, 10.192, 28.087], [-13.042, 7.356, 28.087], [-14.692, 10.192, 28.087], [-16.341, 7.356, 28.087], [-17.99, 10.192, 28.087], [-19.639, 7.356, 28.087], [-6.606, 5.374, 30.786], [-8.255, 8.21, 30.786], [-9.904, 5.374, 30.786], [-11.553, 8.21, 30.786], [-13.203, 5.374, 30.786], [-14.852, 8.21, 30.786], [-16.501, 5.374, 30.786], [-18.15, 8.21, 30.786], [-19.8, 5.374, 30.786], [-4.956, 8.21, 30.786]]}, "structure_relaxed_by_DFT": {"cell_angstrom": [[0.0, 5.67, 0.0], [-16.493, 0.0, 0.0], [0.0, 0.0, 36.286]], "elements": ["Ca", "Ca", "Ca", "Ca", "Ca", "Ca", "O", "O", "O", "O", "O", "O", "O", "O", "O", "O", "O", "O", "Sn", "Sn", "Sn", "Sn", "Sn", "Sn", "O", "O", "O", "O", "O", "O", "Ca", "Ca", "Ca", "Ca", "Ca", "Ca", "O", "O", "O", "O", "O", "O", "O", "O", "O", "O", "O", "O", "Sn", "Sn", "Sn", "Sn", "Sn", "Sn", "O", "O", "O", "O", "O", "O", "Ca", "Ca", "Ca", "Ca", "Ca", "Ca", "O", "O", "O", "O", "O", "O", "O", "O", "O", "O", "O", "O", "Sn", "Sn", "Sn", "Sn", "Sn", "Sn", "O", "O", "O", "O", "O", "O", "Ca", "Ca", "Ca", "Ca", "Ca", "Ca", "O", "O", "O", "O", "O", "O", "O", "O", "O", "O", "O", "O", "Sn", "Sn", "Sn", "Sn", "Sn", "Sn", "O", "O", "O", "O", "O", "O", "In", "In", "In", "In", "In", "In", "In", "In", "In", "In", "In", "In", "In", "In", "In", "In", "In", "In", "In", "In", "In", "In", "In", "In", "In", "In", "In", "In", "In", "In", "In", "In", "In", "In", "In", "In", "In", "In", "In", "In"], "positions_angstrom": [[-8.264, 5.331, 19.541], [-2.698, 5.347, 19.559], [-13.708, 5.329, 19.536], [-11.009, 2.493, 19.537], [-5.541, 2.511, 19.554], [0.031, 2.489, 19.534], [-7.745, 3.056, 19.682], [-2.175, 3.071, 19.685], [-13.193, 3.081, 19.656], [-6.056, 0.234, 19.69], [-0.499, 0.22, 19.676], [-11.521, 0.245, 19.654], [-9.321, 1.14, 18.139], [-3.837, 1.161, 18.207], [-14.816, 1.147, 18.157], [-9.912, 3.982, 18.154], [-4.398, 3.996, 18.206], [-15.403, 3.976, 18.144], [-8.248, 2.835, 17.706], [-2.746, 2.838, 17.727], [-13.729, 2.837, 17.702], [-10.998, 5.672, 17.7], [-5.49, 5.674, 17.729], [-16.481, 5.667, 17.706], [-7.184, 4.567, 17.302], [-1.696, 4.573, 17.297], [-12.69, 4.576, 17.266], [-6.539, 1.742, 17.303], [-1.053, 1.73, 17.298], [-12.038, 1.74, 17.265], [-8.17, 0.309, 15.717], [-2.669, 0.311, 15.711], [-13.67, 0.314, 15.698], [-5.57, 3.147, 15.71], [-0.07, 3.143, 15.714], [-11.062, 3.149, 15.696], [-8.808, 2.616, 15.741], [-3.319, 2.615, 15.759], [-14.313, 2.614, 15.739], [-10.418, 5.449, 15.737], [-4.923, 5.451, 15.759], [-15.923, 5.45, 15.74], [-6.584, 1.686, 14.208], [-1.091, 1.685, 14.209], [-12.082, 1.689, 14.196], [-7.152, 4.52, 14.21], [-1.659, 4.521, 14.207], [-12.653, 4.524, 14.197], [-10.994, -0.002, 13.761], [-5.498, -0.003, 13.769], [-16.495, -0.004, 13.762], [-8.241, 2.831, 13.762], [-2.746, 2.832, 13.769], [-13.742, 2.833, 13.761], [-9.916, 3.96, 13.362], [-4.422, 3.958, 13.371], [-15.418, 3.959, 13.362], [-9.319, 1.125, 13.362], [-3.822, 1.123, 13.37], [-14.821, 1.125, 13.362], [-8.324, 5.364, 11.799], [-2.827, 5.364, 11.799], [-13.822, 5.364, 11.799], [-10.917, 2.528, 11.799], [-5.42, 2.528, 11.799], [-16.415, 2.528, 11.799], [-7.674, 3.053, 11.799], [-2.176, 3.053, 11.799], [-13.171, 3.053, 11.799], [-6.07, 0.218, 11.799], [-0.573, 0.218, 11.799], [-11.568, 0.218, 11.799], [-9.342, 1.143, 10.271], [-3.844, 1.143, 10.271], [-14.84, 1.143, 10.271], [-9.901, 3.978, 10.271], [-4.403, 3.978, 10.271], [-15.398, 3.978, 10.271], [-8.247, 2.826, 9.84], [-2.749, 2.826, 9.84], [-13.744, 2.826, 9.84], [-10.996, 5.661, 9.84], [-5.498, 5.661, 9.84], [-0.001, 5.661, 9.84], [-7.147, 4.507, 9.361], [-1.65, 4.507, 9.361], [-12.645, 4.507, 9.361], [-6.598, 1.672, 9.36], [-1.101, 1.672, 9.36], [-12.096, 1.672, 9.36], [-8.132, 0.289, 7.794], [-2.634, 0.289, 7.794], [-13.629, 0.289, 7.794], [-5.614, 3.124, 7.794], [-0.117, 3.124, 7.794], [-11.112, 3.124, 7.794], [-8.832, 2.62, 7.878], [-3.335, 2.62, 7.878], [-14.33, 2.62, 7.878], [-10.412, 5.455, 7.878], [-4.914, 5.455, 7.878], [-15.909, 5.455, 7.878], [-6.672, 1.606, 6.255], [-1.174, 1.606, 6.255], [-12.169, 1.606, 6.255], [-7.075, 4.441, 6.255], [-1.578, 4.441, 6.255], [-12.573, 4.441, 6.255], [-10.898, 0.029, 5.933], [-5.401, 0.029, 5.933], [-16.396, 0.029, 5.933], [-8.346, 2.864, 5.933], [-2.848, 2.864, 5.933], [-13.843, 2.864, 5.933], [-9.98, 3.944, 5.5], [-4.482, 3.944, 5.5], [-15.477, 3.944, 5.5], [-9.265, 1.109, 5.5], [-3.767, 1.109, 5.5], [-14.762, 1.109, 5.5], [-5.905, 5.601, 21.967], [-8.22, 8.278, 21.919], [-8.955, 5.405, 22.82], [-11.745, 5.815, 22.071], [-13.0, 2.972, 22.06], [-15.767, 8.161, 22.805], [-16.457, 5.377, 21.888], [-18.775, 8.447, 21.955], [-19.43, 5.622, 22.903], [-5.191, 8.442, 22.879], [-6.587, 9.61, 25.259], [-7.94, 6.799, 25.264], [-9.806, 9.384, 25.245], [-11.314, 6.675, 25.156], [-12.966, 9.517, 25.154], [-14.471, 6.606, 25.192], [-16.336, 9.704, 25.292], [-17.713, 6.8, 25.173], [-19.605, 9.308, 25.289], [-4.736, 6.504, 25.298], [-4.761, 10.211, 27.924], [-6.41, 7.376, 27.924], [-8.06, 10.211, 27.924], [-9.709, 7.376, 27.924], [-11.358, 10.211, 27.924], [-13.008, 7.376, 27.924], [-14.657, 10.211, 27.924], [-16.306, 7.376, 27.924], [-17.955, 10.211, 27.924], [-19.605, 7.376, 27.924], [-6.571, 5.394, 30.624], [-8.22, 8.229, 30.624], [-9.869, 5.394, 30.624], [-11.519, 8.229, 30.624], [-13.168, 5.394, 30.624], [-14.817, 8.229, 30.624], [-16.466, 5.394, 30.624], [-18.116, 8.229, 30.624], [-19.765, 5.394, 30.624], [-4.922, 8.229, 30.624]]}, "notes_on_the_results": {"warnings": ["The first layer's atoms have moved sideways against one another by 1.1 Å in rms, so that layer has turned or rearranged under the rest of the film, and the results are for that structure. In PET-MAD this placing takes 0.63 J/m² to part, against a median of 0.60 for all 16.", "By PET-MAD's energies of known phases, these two would react, by 0.03 eV an atom. This is their contact before any new phase has grown."]}, "run_times": ["search of a film's placings with PET-MAD (160 atoms): 149 s on 16 vCPUs (Intel Xeon).", "r²SCAN+rVV10 relaxation of a slab, 6 runs (40 to 160 atoms): 29 to 1,713 s each on 16 vCPUs (AMD EPYC, Intel Xeon).", "r²SCAN+rVV10 levels of a slab (160 atoms): 363 s on 16 vCPUs (Intel Xeon)."]}